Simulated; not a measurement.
{"formula": "CuMgInTe3", "space_group": "Cm", "property": "refractive index and optical absorption", "method": {"name": "r²SCAN+rVV10 by independent particles, moved to HSE06's gap, without excitons, local fields, phonons or spin–orbit coupling", "program": "dft", "known_error": "In our tests on 54 crystals with direct gaps over 1.2 eV, it missed the refractive index measured below the gap by 3% on average, while Abbe numbers were about a quarter too high, and absorption near the edge was often only half the measured."}, "notes": ["If p, d or f levels of Te form a band edge, spin–orbit coupling mixes them, which can shrink the spread between polarisations.", "The onsets share the error of HSE06's gap. In our tests on 80 compounds of Cu or Ag, HSE06 missed the measured gap by 0.35 eV on average, and was usually too narrow.", "The remaining notes are on the crystal's structure and ground state.", "r²SCAN+rVV10 puts Cu's and Ag's filled d levels too high, so such a compound's gap is typically 0.6 to 1.1 eV too narrow, and can close.", "With spin–orbit coupling a gap in r²SCAN+rVV10 is usually too narrow, so it needn't be nearer the real one than the gap without."], "caution": "Some of these results are doubtful; see the notes after them.", "values": {"refractive_index_at_long_wavelengths": 2.8, "electronic_permittivity": 7.87, "refractive_index_at_589_nm": 3.24, "refractive_index_at_589_nm_by_polarisation": {"along b": 2.94, "at 5° from a": 3.35, "nearly perpendicular to the ab plane": 3.42}, "birefringence_at_long_wavelengths": 0.078, "birefringence_at_589_nm": 0.481, "abbe_number": null, "onset_of_direct_absorption_at_1_per_μm_eV": 1.54, "onset_above_band_gap_eV": 0.12, "onset_of_direct_absorption_at_10_per_μm_eV": 2.17, "direct_absorption_at_589_nm_per_μm": 9.3, "efficiency_of_an_ideal_solar_cell_0.5_μm_thick_by_direct_absorption_percent": 28.9}, "structure": {"cell": {"a": 14.751, "b": 4.444, "c": 6.274, "beta": 115.17}, "sites": [["Cu", "2a", 0, 0, 0], ["Mg", "2a", 0.3385, 0, 0.3247], ["In", "2a", 0.6631, 0, 0.6375], ["Te", "2a", 0.1573, 0, 0.9134], ["Te", "2a", 0.4985, 0, 0.2042], ["Te", "2a", 0.8448, 0, 0.5958]], "relaxed_in": "r²SCAN+rVV10", "starting_structure": "a calculated one, made by putting other elements into a structure from the Materials Project or the Crystallography Open Database and relaxing it with the learned potential PET-OMat"}, "ground_state": {"method": "r²SCAN+rVV10", "program": "dft", "energy_above_hull_meV_per_atom": 27, "magnetic_order": "none"}, "notes_on_the_results": {"notes": ["Every transition is moved up by 0.56 eV, which makes the least direct gap 1.42 eV, as in HSE06. That is also its band gap.", "The transition across r²SCAN+rVV10's least direct gap, at Γ, is allowed: its Kane energy 2|p|²/m is 1.7 eV, as a mean over polarisations. Another strong transition lies only 0.10 eV higher, and isn't counted.", "Some polarisation reaches 1 per μm at 1.46 eV, and at 1.66 eV all of them do, a spread of 0.21 eV.", "Up to 8 eV, the mean ε₂, smoothed, has peaks of 6.2 at 2.9 eV, 11 at 4.7 eV and 10 at 6.0 eV.", "Light of 589 nm lies above the direct gap, so the index there is the real part of a complex one, which we haven't tested and which can change fast with the wavelength. The mean index rises by 0.0414 from 656 to 486 nm, for an Abbe number of 54.0, which doesn't count, since the crystal absorbs at or near those wavelengths.", "Sunlight (AM1.5G) offers 32.0 mA/cm² above the band gap of 1.42 eV, of which a film 500 nm thick on a mirror, with no reflection at its front, absorbs 28.0. With only the radiative loss of a perfect absorber with that gap, a film's efficiency would be 28.9%.", "Spin–orbit coupling, which is left out, narrows the least direct gap by 0.19 eV, and may move the onsets by as much. The absorption at 589 nm could then be much stronger."]}, "run_times": {"this_property": ["HSE06 single point with band energies (6 atoms, 72 k-points, bands at 3 k-points): 1.7 min on 16 vCPUs (AMD EPYC).", "r²SCAN+rVV10 single point with independent-particle optics, 2 runs (6 atoms, 200 k-points): 31 s (1 k-point for the optics, 11 empty bands) and 6.1 min (33 empty bands) on 4 vCPUs (AMD EPYC).", "Together these used 54 vCPU-minutes."]}}